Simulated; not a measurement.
{"series": "A molecule breaks one of a surface atom's bonds (the etchant: H₂O₂; the proton's relay: none; the surface: Si(100)-(2×1), with one H on each dimer atom; the site: 1; the bond: to *Si (a back bond); the atom's end groups: H; the atom's bonds to the solid: 3)", "what_changes": "the strain, in %", "about": "These values are gathered from the members' own records, and the series may have further members that aren't given here. A pair of members is compared in the methods that have both. The methods disagree on it if two put it in opposite orders, each by more than any stated margin, and it's otherwise too close to tell if one is within that margin. Signs are counted likewise. A percentage is null where the mean size is within the margin. Agreement between methods doesn't show that they're right.", "quantities": [{"quantity": "the reaction energy, in eV", "methods_and_checks": ["Plane-wave PAW DFT on slabs in VASP 6.6.1, with no zero-point terms. A learned potential proposed the structures, r²SCAN+rVV10 converged them, and any other method is a single point on those. Where 17 saddles from the same search were set against experiments, mostly for small molecules on silicon and metals, r²SCAN+rVV10's energy from the gas was off by 0.38 eV on average (70% of their mean size), and too low in 16. Against seven measured activation energies of eliminations from silanes, halodisilanes and germanes in the gas, r²SCAN+rVV10 with zero-point terms was off by 0.18 eV on average (8%), and missed our mark on the changes between like reactions (0.28 eV off, or about 100% of their mean size). On those molecules ωB97M-V (7%) and CCSD(T) (5%) met our marks. The highest step of one atom's removal didn't predict the measured activation energies of eight whole etches of Si and SiO₂, and missed our mark. Three of those, all by halogens or their atoms, had a stage for which no path to a stable product was found, and the other five were off by 0.8 eV on average (about 80%). These checks, and any counts of repeated searches, are from calculations in our DFT code, another code. The quickest 26 of 28 steps that were searched afresh in both codes had the same sort of outcome, though in one a search found only a part of the path. Their r²SCAN+rVV10 barriers and other energies differed by a mean 0.018 eV (under 2%), and by at most 0.05 eV but for two reaction energies (0.13 and 0.28 eV), whose searches probably found different products. The other 2 weren't compared. RPBE has no dispersion term, so can put a state that dispersion binds, as it does a large adsorbed molecule, far too high. The methods' agreement is therefore also counted without it."], "members": [{"member": "-2", "note": "Its own record lists a doubt. A search for the etchant's first reaction there has a record of its own.", "r²SCAN+rVV10": -4.0, "HSE06-D3(BJ)": -3.83, "rev-vdW-DF2": -3.72, "RPBE": -3.01}, {"member": "2", "note": "Its own record lists a doubt. A search for the etchant's first reaction there has a record of its own.", "r²SCAN+rVV10": -4.34, "HSE06-D3(BJ)": -4.17, "rev-vdW-DF2": -4.03, "RPBE": -3.35}], "agreement": {"margin": 0.03, "all methods but RPBE": {"on_each_member's_sign": {"agree": 2, "disagree": 0}, "on_each_pair's_order": {"agree": 1, "disagree": 0}}, "all methods": {"on_each_member's_sign": {"agree": 2, "disagree": 0}, "on_each_pair's_order": {"agree": 1, "disagree": 0}}, "HSE06-D3(BJ) against r²SCAN+rVV10": {"on_each_member's_sign": {"agree": 2, "disagree": 0}, "on_each_pair's_order": {"agree": 1, "disagree": 0}, "mean_difference": 0.17, "mean_absolute_difference_as_percent_of_the_mean_size": 4.1, "mean_absolute_difference_in_changes_between_members_as_percent_of_their_mean_size": 0.0}, "rev-vdW-DF2 against r²SCAN+rVV10": {"on_each_member's_sign": {"agree": 2, "disagree": 0}, "on_each_pair's_order": {"agree": 1, "disagree": 0}, "mean_difference": 0.295, "mean_absolute_difference_as_percent_of_the_mean_size": 7.1, "mean_absolute_difference_in_changes_between_members_as_percent_of_their_mean_size": 8.8}, "RPBE against r²SCAN+rVV10": {"on_each_member's_sign": {"agree": 2, "disagree": 0}, "on_each_pair's_order": {"agree": 1, "disagree": 0}, "mean_difference": 0.99, "mean_absolute_difference_as_percent_of_the_mean_size": 23.7, "mean_absolute_difference_in_changes_between_members_as_percent_of_their_mean_size": 0.0}}}]}